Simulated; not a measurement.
{"formula": "Sr2AgO2F", "space_group": "R-3m", "property": "Seebeck coefficient against doping and temperature", "of": {"carriers": "electrons"}, "method": {"name": "Boltzmann equation at a constant relaxation time, on HSE06's bands with spin–orbit coupling, as our own script fitted them to its levels and r²SCAN's", "program": "The DFT code and BoltzTraP2 26.3.1", "known_error": "In our only tests with gaps over 1 eV in r²SCAN, on three oxides and TiCoSb, whose gaps reach 2.2 eV, it fell short of all 14 measured coefficients, typically by a third. Our checks add no k-points between the lines that a note describes, so a value can occasionally be off by several times what they show, above all where many bands cross near an edge, as in a supercell."}, "notes": ["Each mass is that of one parabolic band with as many electrons and the same conductivity or Seebeck coefficient.", "The values without an axis are for grains of all orientations side by side.", "While one sign of carrier conducts, the coefficient depends on how the relaxation time changes with energy, and not on its length. The second set of values has scattering in proportion to the density of states, which in doped crystals missed measurements by more, nearly always falling short, and sometimes had the wrong sign.", "Doping only moves the Fermi level in the static crystal's bands, which is crude at 10²¹ per cm³. Phonon drag and polarons are left out, and whether the crystal can be so doped or so heated isn't calculated.", "The remaining notes are on the crystal's structure and ground state.", "r²SCAN puts Cu's and Ag's filled d levels too high, so such a compound's gap is typically 0.8 to 1.5 eV too narrow, and can close."], "caution": "Some of these results are doubtful; see the notes after them.", "values": {"net_doping_per_cm3": [1e+18, 1e+19, 1e+20, 1e+21], "seebeck_coefficient_microvolt_per_K": {"300 K": [-462, -268, -103, -28], "600 K": [-556, -359, -175, -65], "900 K": [-617, -420, -230, -102]}, "seebeck_coefficient_with_scattering_by_density_of_states_microvolt_per_K": {"300 K": [-415, -223, null, -1], "600 K": [-502, -306, -125, -3], "900 K": [-553, -356, -166, -17]}, "seebeck_coefficient_by_axis_microvolt_per_K": {"a": {"300 K": [null, -265, -99, -19], "600 K": [-549, -352, -167, -53], "900 K": [-605, -408, -218, -92]}, "c": {"300 K": [-466, -271, null, -34], "600 K": [-563, -366, -183, -72], "900 K": [-627, -430, -241, -108]}}, "conductivity_over_relaxation_time_1e18_per_ohm_m_s": {"300 K": [0.037, 0.37, 3.5, 28], "600 K": [0.035, 0.35, 3.4, 27], "900 K": [0.033, 0.32, 3.2, 25]}, "conductivity_over_relaxation_time_by_axis_1e18_per_ohm_m_s": {"a": {"300 K": [null, 0.28, 2.6, 16], "600 K": [0.025, 0.25, 2.4, 15], "900 K": [0.023, 0.23, 2.1, 14]}, "c": {"300 K": [0.055, 0.55, 5.4, 51], "600 K": [0.054, 0.54, 5.3, 49], "900 K": [0.052, 0.52, 5.2, 45]}}, "fermi_level_above_the_conduction_band_bottom_eV": {"300 K": [-0.07, -0.01, 0.09, 0.38], "600 K": [-0.2, -0.08, 0.06, 0.36], "900 K": [-0.36, -0.18, 0.02, 0.33]}, "conductivity_mass_in_electron_masses": {"300 K": [0.77, 0.77, 0.8, 1.0], "600 K": [0.81, 0.81, 0.83, 1.1], "900 K": [0.87, 0.87, 0.89, 1.1]}, "seebeck_mass_in_electron_masses": {"300 K": [0.79, 0.79, 0.8, 0.95], "600 K": [0.81, 0.81, 0.83, 1.1], "900 K": [0.87, 0.87, 0.89, 1.2]}, "highest_power_factor_over_relaxation_time_1e10_W_per_m_K2_s": {"300 K": 3.9, "600 K": null, "900 K": 26}, "doping_at_that_power_factor_per_cm3": {"300 K": 6e+19, "600 K": null, "900 K": 1e+21}, "seebeck_coefficient_at_that_power_factor_microvolt_per_K": {"300 K": -133, "600 K": null, "900 K": -102}, "with_a_coefficient_of_at_least_100_microvolt_per_K": {"highest_power_factor_over_relaxation_time_1e10_W_per_m_K2_s": {"600 K": null}, "doping_at_that_power_factor_per_cm3": {"600 K": null}, "seebeck_coefficient_at_that_power_factor_microvolt_per_K": {"600 K": null}}, "gap_of_these_bands_eV": 3.82}, "structure": {"cell": {"a": 3.905, "c": 26.203}, "sites": [["Ag", "3a", 0, 0, 0], ["Sr", "6c", 0, 0, 0.2283], ["O", "6c", 0, 0, 0.0778], ["F", "3b", 0, 0, 0.5]], "relaxed_in": "r²SCAN", "starting_structure": "a guess, made by putting other elements into a structure that a learned potential had relaxed, and scaling its cell"}, "ground_state": {"method": "r²SCAN", "program": "dft", "energy_above_hull_meV_per_atom": 84, "magnetic_order": "none"}, "notes_on_the_results": {"notes": ["The bands are r²SCAN's, corrected by a fit to HSE06's own levels at 56 k-points. Near the edges the fit misses a point that is left out of it by about 4 meV, on average.", "The bands have a gap of 3.82 eV, against a gap of 2.91 eV in r²SCAN with spin–orbit coupling.", "Within 0.3 eV of their bottom, the conduction bands have minima at Γ (one valley).", "The sums count the calculated bands' states within 1.2 eV of the band edges, with BoltzTraP2's limit on the Fermi function's argument (fd._FD_XMAX) set to 60. For the second set, our script finds the mean squared velocity at each energy in bins of 0.005 meV, on up to eight randomly shifted k-meshes.", "BoltzTraP2 interpolated the bands from 476 k-points that symmetry leaves distinct, and misses further points near the edges by about 1 meV. The crystal's lattice planes lie up to 8.7 Å apart, so each k-point near a band edge was put on a line of 12 across the zone, at right angles to those planes. As a check, the sums were repeated with lines of half as many, and with a Fourier series that is smoother from one line to the next, each time with other random shifts. That changes the given tables of Seebeck coefficients and conductivities by 5% or less, with a coefficient's size taken as at least 86 μV/K and at most 500. Any that it changes by over 5%, or doesn't give, is null, as is an axis's coefficient wherever its conductivity is. So is any mass or power factor that rests on one, or itself changes by over 10%, or whose best doping isn't settled.", "The highest power factor is sought among the dopings of 10¹⁷ to 10²¹ per cm³ that give the coefficient the carriers' own sign, and leave the Fermi level within 0.5 eV of the gap. At 900 K it is still rising at one of those limits."]}, "run_times": {"this_property": ["r²SCAN+SOC single point with band energies, 3 runs (6 atoms, 100 k-points): from 11 s (bands at 41 k-points) to 21 s (bands at 115 k-points) on 16 vCPUs (Intel Xeon), summing to 44 s.", "r²SCAN+SOC single point with band energies, 2 runs (6 atoms, 100 k-points): 16 s (bands at 12 k-points) and 19 s (bands at 8 k-points) on 4 vCPUs (Intel Xeon).", "Gaussian-process model of a hybrid's correction to the bands, 3 runs: 1 s each on 4 vCPUs (AMD EPYC), summing to 3 s.", "HSE06+SOC single point with band energies, 2 runs (6 atoms, 49 k-points, light settings): 32 s (bands at 28 k-points) and 98 s (bands at 20 k-points) on 16 vCPUs.", "r²SCAN+SOC single point with band energies, 2 runs (6 atoms, 100 k-points): 12 s (bands at 154 k-points) and 13 s (bands at 155 k-points) on 16 vCPUs (Intel Xeon).", "BoltzTraP2, band interpolation and Boltzmann transport, 3 runs (6 atoms, 5 bands): from 15 s (274 irreducible k-points) to 26 s (476 irreducible k-points) on 4 vCPUs (AMD EPYC), summing to 59 s.", "BoltzTraP2, band interpolation and search for valleys (6 atoms, 5 bands, 173 irreducible k-points): 5 s on 4 vCPUs (AMD EPYC).", "Together these used 60 vCPU-minutes."]}}